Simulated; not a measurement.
{"formula": "Li2In2SiS6", "space_group": "Cc", "property": "the gap and the moments in a hybrid functional", "method": {"name": "a hybrid functional, starting from the crystal as relaxed in r²SCAN", "program": "dft", "settings": {"hybrid": "PBE0"}, "run_in": "PBE0", "as_run": ["The DFT code calculated the crystal as relaxed in r²SCAN, with no atom moved, in PBE0, which has 25% exact exchange at every range, with the rest of exchange and correlation from PBE."], "in_general": "Bands and any moments are made self-consistent in the hybrid from the ground state's magnetic order, with atoms held and without spin–orbit coupling. The less a crystal screens, the more exact exchange it needs. In our tests against 125 nonmagnetic solids' measured gaps, HSE06 was mostly nearer where PBE0 gave under 5 eV, which averaged 0.5 too wide. PBE0 was nearer above. Beyond 6.5 eV both fell short. The DFT code gives the levels and the moments, and our own scripts find the band edges among them."}, "notes": ["The DFT code calculated the crystal as relaxed in r²SCAN, with no atom moved, in PBE0, which has 25% exact exchange at every range, with the rest of exchange and correlation from PBE."], "values": {"band_gap_by_PBE0_in_eV": 3.96}, "structure": {"cell": {"a": 12.17, "b": 7.077, "c": 12.15, "beta": 110.04}, "sites": [["Li", "4a", 0, 0.101, 0], ["Li", "4a", 0.2082, 0.2937, 0.6599], ["In", "4a", 0.0218, 0.4022, 0.3093], ["In", "4a", 0.344, 0.0694, 0.0046], ["Si", "4a", 0.2741, 0.2322, 0.2483], ["S", "4a", 0.0159, 0.2545, 0.4916], ["S", "4a", 0.2007, 0.2563, 0.0638], ["S", "4a", 0.2065, 0.0142, 0.7998], ["S", "4a", 0.2259, 0.4768, 0.3226], ["S", "4a", 0.3953, 0.2293, 0.6189], ["S", "4a", 0.4587, 0.2428, 0.3046]], "relaxed_in": "r²SCAN", "starting_structure": "a measured one from the Crystallography Open Database"}, "notes_on_the_results": {"notes": ["Band gap (PBE0): 3.96 eV, direct, at Γ. r²SCAN's own gap is 2.65 eV, and direct."]}, "run_times": {"this_calculation": ["PBE0 single point with band energies (22 atoms, 24 k-points, bands at 2 k-points): 28 s on 32 vCPUs (AMD EPYC)."]}}